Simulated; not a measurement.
{"material": "amorphous Zr₉₀Ti₁₀ oxide", "nominal_atomic_percent": {"O": 66.67, "Ti": 3.33, "Zr": 30.0}, "how_its_cells_were_made": "The learned potential PET-MAD-S 1.6 cooled 6 melts of about 100 atoms (starting temperature 3500 to 4200 K) at 80 to 280 K/ps, with its pressure corrected to DFT's, to 45% of their starting temperature, and then to 300 K in a few ps. VASP, in r²SCAN+rVV10 without spin, then relaxed each glass's atoms and volume at 0 K. Springs kept the hot anions from pairing. So fast a quench leaves more disorder than a real glass has, and the composition may really crystallise or unmix.", "cell": "Number 3 of 6. One cell's values scatter about the glass's.", "atoms_in_the_cell": {"O": 66, "Ti": 3, "Zr": 30}, "structure": {"method": "A learned potential's quench, last relaxed in r²SCAN+rVV10 by our DFT code.", "cubic_cell_side_angstrom": 10.61, "positions_angstrom": {"O": [[6.71, 2.93, 8.59], [0.54, 10.33, 5.53], [5.7, 5.31, 9.13], [1.08, 4.37, 6.98], [5.44, 4.73, 2.78], [8.68, 6.28, 1.97], [7.57, 9.74, 1.38], [7.5, 10.1, 6.67], [9.36, 2.68, 1.34], [10.43, 2.85, 9.73], [3.43, 0.26, 5.0], [5.94, 7.19, 2.45], [9.78, 8.37, 0.39], [1.79, 3.77, 1.23], [7.94, 4.01, 3.44], [1.81, 9.54, 3.39], [2.44, 1.71, 2.49], [4.96, 8.11, 5.14], [9.95, 8.58, 3.16], [2.22, 9.18, 8.65], [4.14, 4.68, 0.62], [9.44, 8.47, 6.12], [7.03, 9.37, 9.13], [2.01, 1.69, 9.99], [10.39, 3.6, 4.13], [5.54, 0.95, 6.46], [10.55, 1.76, 7.08], [7.15, 9.4, 4.14], [4.74, 1.5, 9.05], [4.56, 3.83, 7.23], [10.16, 9.56, 8.61], [3.12, 5.63, 5.56], [7.18, 7.14, 10.55], [2.42, 8.41, 5.68], [6.79, 6.95, 7.37], [7.49, 4.45, 0.37], [2.79, 4.02, 9.0], [6.94, 2.97, 5.81], [0.06, 0.93, 2.84], [10.33, 0.26, 0.45], [8.72, 4.63, 8.65], [2.24, 2.75, 5.11], [4.56, 7.3, 0.08], [0.55, 5.79, 2.98], [2.96, 4.98, 3.18], [7.28, 1.15, 10.56], [2.32, 10.12, 0.69], [4.72, 9.54, 8.01], [1.76, 7.79, 0.79], [8.56, 5.18, 6.09], [9.49, 7.03, 8.72], [4.68, 9.93, 2.74], [1.35, 6.74, 7.96], [0.19, 6.27, 5.33], [4.04, 7.07, 7.92], [8.51, 0.97, 8.55], [0.31, 5.85, 10.58], [7.98, 7.0, 4.32], [4.74, 2.65, 4.16], [4.98, 2.27, 0.96], [3.36, 7.59, 3.04], [4.82, 10.05, 0.11], [8.81, 1.06, 5.02], [2.69, 1.32, 7.53], [5.9, 5.25, 5.31], [7.03, 1.52, 3.07]], "Ti": [[6.29, 3.74, 4.3], [3.32, 8.6, 7.3], [3.71, 9.19, 4.23]], "Zr": [[5.9, 5.73, 0.94], [3.22, 0.21, 9.5], [3.97, 2.13, 6.18], [6.43, 0.61, 8.31], [8.88, 6.01, 10.46], [3.71, 8.7, 1.27], [8.4, 2.85, 9.93], [9.23, 5.49, 3.86], [1.5, 4.67, 4.66], [4.74, 3.51, 9.52], [1.73, 5.75, 1.41], [0.6, 7.96, 9.42], [8.69, 10.04, 10.14], [7.8, 8.09, 2.52], [6.9, 0.62, 4.95], [1.62, 0.97, 4.24], [3.74, 3.25, 2.23], [7.43, 8.16, 5.85], [6.0, 0.54, 1.45], [4.56, 6.24, 4.04], [1.21, 2.61, 8.25], [10.06, 5.7, 7.3], [0.73, 2.06, 0.97], [6.84, 4.61, 7.24], [9.6, 0.05, 6.91], [0.5, 9.48, 1.69], [2.92, 5.4, 7.55], [0.47, 8.42, 4.87], [9.06, 2.24, 3.3], [5.82, 7.69, 9.03]]}}, "density": {"method": "The volume that VASP's r²SCAN+rVV10 gave after the learned potential's quench.", "known_error": "It was 4% from the measured density (root mean square) in 45 oxide glasses and dense films.", "g_per_cm3": 5.47}, "thermal_conductivity": {"method": "Calculated by the harmonic theory of Allen and Feldman, in r²SCAN+rVV10 without spin, by our plane-wave PAW DFT code. That relaxed the cell's atoms again at its volume, to 0.003 eV/Å, and found its force constants by perturbation theory, at 500 eV and Γ. They were interpolated to 4×4×4 wavevectors, with the long-ranged forces of the Born charges. A mode's diffusivity sums its couplings to the others by the heat flux, and we gave that sum's delta function a Gaussian's standard deviation of 1.2 meV, which is four spacings of the lower half of the modes. The modes have Bose–Einstein statistics, and the structure is frozen at every temperature. Anharmonicity, the long free paths of sound waves, any electrons' heat and a film's interfaces are left out.", "known_error": "It usually reads low, and it failed its check on films. For about 55 bulk oxide glasses at room temperature, it gave a median 0.8 of the measured value, and 0.65 to 1.1 for eight in ten. About a quarter of those were measured as diffusivities, which we multiplied by our own heat capacities. For 19 oxide and nitride films the median was 0.8 too, but that range was 0.5 to 1.6, and it predicted the changes between one laboratory's films no better than assuming none. In–Zn and In–Ga–Zn oxides read 0.45 to 0.75, and no oxide of Hf or Zr could be checked. Other temperatures are nearly unchecked, and the cold values can be much lower still, as Si₃N₄'s was at 100 K.", "at_300_k_w_per_m_k": 1.08, "along_x_y_and_z_at_300_k_w_per_m_k": [1.13, 1.07, 1.05], "by_temperature_w_per_m_k": {"100 K": 0.509, "150 K": 0.736, "200 K": 0.895, "250 K": 1.01, "300 K": 1.08, "400 K": 1.18, "500 K": 1.23, "600 K": 1.26}}, "dielectric_response": {"method": "Perturbation theory in r²SCAN+rVV10 by our DFT code, on a shifted 2×2×2 mesh, with the ions' part from the harmonic modes at Γ. One soft mode can dominate that part in a cell.", "known_error": "These weren't themselves checked against measurements. In 356 oxide cells both constants were a median 2% above those of a method in VASP, whose static constant erred by about 25% against measured oxides. That one was 1.6 to 1.8 times too high for five of nine films with much La or Zr, and only 0.4 to 0.6 of the four highest measured constants, those of Nb₂O₅, SrTa₂O₆, LaLuO₃ and a bismuth borate.", "electronic_dielectric_constant": 4.91, "static_dielectric_constant": 26.0, "mean_born_charges_e": {"O": -2.62, "Ti": 4.71, "Zr": 5.3}}, "notes_on_the_results": {"remarks": ["2 of the 6 melts showed Bragg peaks at first, and ended amorphous only when cooled again, faster."]}, "run_times": ["r²SCAN+rVV10 relaxation, perturbation theory with a field and Allen–Feldman sums in our DFT code (99 atoms): 470 s on 16 vCPUs (AMD EPYC)."]}